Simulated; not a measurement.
{"formula": "Na3YCl6", "space_group": "P2_1/c", "property": "refractive index and optical absorption", "method": {"name": "r²SCAN+rVV10 by independent particles, moved to HSE06's gap, without excitons, local fields, phonons or spin–orbit coupling", "program": "dft", "known_error": "In our tests on 54 crystals with direct gaps over 1.2 eV, it missed the refractive index measured below the gap by 3% on average, while Abbe numbers were about a quarter too high, and absorption near the edge was often only half the measured."}, "notes": ["The onsets rest on HSE06's gap, which is too narrow in such halides, and leave out excitons, which lower a real edge and so take back part of that error. In our tests on five, that gap lay from 1.5 eV under the measured edge of absorption to 0.3 above it.", "The remaining notes are on the crystal's structure and ground state.", "The gap of a halide in r²SCAN+rVV10 is typically 25 to 35% too narrow, by our tests."], "structure": {"cell": {"a": 6.705, "b": 7.228, "c": 11.946, "beta": 122.89}, "sites": [["Na", "2a", 0, 0, 0], ["Na", "4e", 0.2081, 0.0877, 0.7419], ["Y", "2d", 0.5, 0, 0.5], ["Cl", "4e", 0.1112, 0.1802, 0.4311], ["Cl", "4e", 0.2514, 0.6915, 0.4204], ["Cl", "4e", 0.4051, 0.063, 0.2575]], "relaxed_in": "r²SCAN+rVV10", "starting_structure": "a measured one from the Crystallography Open Database"}, "values": {"refractive_index_at_long_wavelengths": 1.67, "electronic_permittivity": 2.79, "refractive_index_at_589_nm": 1.69, "birefringence_at_long_wavelengths": 0.007, "birefringence_at_589_nm": 0.008, "abbe_number": 43, "onset_of_direct_absorption_at_1_per_μm_eV": 6.76, "onset_above_band_gap_eV": 0.09, "onset_of_direct_absorption_at_10_per_μm_eV": 6.82, "direct_absorption_at_589_nm_per_μm": 0, "efficiency_of_an_ideal_solar_cell_0.5_μm_thick_by_direct_absorption_percent": 0.0}, "ground_state": {"method": "r²SCAN+rVV10", "program": "dft", "energy_above_hull_meV_per_atom": 5, "magnetic_order": "none"}, "notes_on_the_results": {"notes": ["Every transition is moved up by 0.92 eV, which makes the least direct gap 6.66 eV, as in HSE06. That is also its band gap.", "The transition across r²SCAN+rVV10's least direct gap, at Γ, is weak: its Kane energy 2|p|²/m is 0.12 eV, as a mean over polarisations. The first transition at that point whose mean Kane energy is 1 eV or more lies 0.32 eV higher.", "The polarisations' onsets lie close together: their spread, from where one reaches 1 per μm to where all do, is 0.04 eV.", "Up to 14 eV, the mean ε₂, smoothed, has peaks of 3.6 at 7.3 eV, 4.1 at 10.1 eV and 3.4 at 12.3 eV."]}, "run_times": {"this_property": ["HSE06 single point with band energies (20 atoms, 12 k-points, bands at 7 k-points): 34 s on 16 vCPUs (AMD EPYC).", "r²SCAN+rVV10 single point with independent-particle optics, 2 runs (20 atoms, 36 k-points): 14 s (1 k-point for the optics, 67 empty bands) and 3.5 min (107 empty bands) on 16 vCPUs (AMD EPYC).", "Together these used 69 vCPU-minutes."]}}